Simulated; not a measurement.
{"formula": "SrCaPt2Sn4", "space_group": "Amm2", "property": "relaxed structure and formation energy", "method": {"name": "r²SCAN", "program": "our DFT code", "known_error": "On alloys and other crystals with few anions or none in our tests, it missed measured formation enthalpies by 0.05 eV per atom and volumes by 1.5% on average. Its competing phases and elements may have used any of our builds. Put on one zero, their energies agreed within 0.13 meV per atom in nine of ten, but about one magnetic run in fifty ended in another state."}, "notes": ["A learned potential took the relaxation's first steps, and DFT finished it. No distortion of lower symmetry was looked for, except any that an order of spins or orbitals brings, so the crystal may be unstable against one.", "The values with spin–orbit coupling rest on a further run, with no atom moved. All the others leave it out. In our tests on six compounds, our DFT code and VASP differed by 0.01 eV per atom on average in the coupling's effect on the formation energy.", "The hull is built from a list of measured and predicted phases of these elements, in the same method. Most of those were relaxed by a learned potential and then loosely by DFT, which in a few left the potential's cell as it was.", "In our tests the cohesive energies of 22 transition metals missed by 0.4 eV per atom on average, and a compound carries its elements' errors in proportion.", "The states at the Fermi level are averaged over about 0.1 eV.", "A label such as Pt1 counts that element's sites, in the structure's order.", "The formation energy is relative to fcc Sr (ferromagnetic in r²SCAN, unlike the real metal; the moments lower that metal by about 8 meV per Sr atom), fcc Ca, fcc Pt and grey Sn.", "Our list of phases has no other structure of this formula, so none was compared.", "r²SCAN puts grey tin, the reference for Sn, about 0.1 eV per atom too far below white tin, the metal (against the real difference in Mehl et al., arXiv:2010.07168). So a metal's formation energy can be about 0.1 eV too high for each Sn atom, as our fit to measured intermetallics also finds, with a wide scatter. That changes its energy above the hull only where elemental Sn is a competing phase."], "structure": {"cell": {"a": 7.6, "b": 4.407, "c": 11.526}, "sites": [["Sr", "2a", 0, 0, 0], ["Ca", "2b", 0.5, 0, 0.132], ["Pt", "2a", 0, 0, 0.2733], ["Pt", "2b", 0.5, 0, 0.8601], ["Sn", "4c", 0.2066, 0, 0.7125], ["Sn", "4c", 0.2984, 0, 0.4173]], "relaxed_in": "r²SCAN", "before_relaxation": {"source": "a calculated one from the Open Quantum Materials Database", "space_group": "Amm2", "cell": {"a": 7.796, "b": 4.396, "c": 11.456}, "sites": [["Sr", "2a", 0, 0, 0], ["Ca", "2b", 0.5, 0, 0.1335], ["Pt", "2a", 0, 0, 0.2769], ["Pt", "2b", 0.5, 0, 0.8572], ["Sn", "4c", 0.2067, 0, 0.7117], ["Sn", "4c", 0.2989, 0, 0.4201]]}}, "values": {"formation_energy_eV_per_atom": -0.767, "energy_above_hull_meV_per_atom": 24, "cohesive_energy_eV_per_atom": 4.3, "band_gap_eV": 0.0, "states_at_fermi_level_per_eV_per_atom": 0.29, "unenhanced_sommerfeld_coefficient_mJ_per_K2_per_mol_of_atoms": 0.69, "density_g_per_cm3": 8.54, "volume_Å3_per_atom": 24.13, "magnetic_order": "none", "formation_energy_with_spin_orbit_eV_per_atom": -0.752, "band_gap_with_spin_orbit_eV": 0.0, "states_at_fermi_level_with_spin_orbit_per_eV_per_atom": 0.29, "dimensions_of_bonding": 3, "is_polar": true, "nearest_neighbours_Å": {"Pt–Sn": 2.76, "Ca–Pt": 3.13, "Sr–Pt": 3.15}, "neighbours": {"Sr": "3 Pt (1 at 3.15 and 2 at 3.42 Å), 10 Sn (4 at 3.30, 4 at 3.65 and 2 at 3.67 Å) and 2 Ca at 4.09 Å", "Ca": "3 Pt (1 at 3.13 and 2 at 3.43 Å), 10 Sn (4 at 3.27, 2 at 3.63 and 4 at 3.65 Å) and 2 Sr at 4.09 Å", "Pt1": "6 Sn (4 at 2.80 and 2 at 2.81 Å) and 3 Sr (1 at 3.15 and 2 at 3.42 Å)", "Pt2": "6 Sn (4 at 2.76 and 2 at 2.80 Å) and 3 Ca (1 at 3.13 and 2 at 3.43 Å)", "Sn1": "3 Pt at 2.80 Å, 4 Sn (1 at 3.14, 2 at 3.30 and 1 at 3.47 Å), 2 Ca at 3.27 Å and 3 Sr (2 at 3.65 and 1 at 3.67 Å)", "Sn2": "3 Pt (2 at 2.76 and 1 at 2.81 Å), 4 Sn (1 at 3.06, 2 at 3.30 and 1 at 3.47 Å), 2 Sr at 3.30 Å and 3 Ca (1 at 3.63 and 2 at 3.65 Å)"}, "lowest_mixture_of_other_formulas": [{"formula": "Ca2Pt3Sn5", "space_group": "Pnma", "share_of_atoms": 0.417, "formation_energy_eV_per_atom": -0.773, "structure_is_from": "the Materials Project"}, {"formula": "SrPtSn2", "space_group": "Cmcm", "share_of_atoms": 0.333, "formation_energy_eV_per_atom": -0.806, "structure_is_by_analogy": true}, {"formula": "SrSn2", "space_group": "P6_3mc", "share_of_atoms": 0.125, "formation_energy_eV_per_atom": -0.604, "structure_is_by_analogy": true}, {"formula": "CaPtSn", "space_group": "Pnma", "share_of_atoms": 0.125, "formation_energy_eV_per_atom": -1.0, "structure_is_from": "the Materials Project"}], "energy_above_that_mixture_meV_per_atom": 24}, "notes_on_the_results": {"notes": ["No moments survive from a start with parallel spins."]}, "run_times": {"relaxation_and_ground_state": ["The learned potential PET-MAD, first guess at the structure, which DFT may not use (8 atoms): 10 s on 4 vCPUs (Intel Xeon).", "Our DFT code, r²SCAN single point, 4 runs (8 atoms): from 15 s (162 k-points, light settings) to 28 s (540 k-points) on 4 vCPUs (AMD EPYC), summing to 83 s.", "Our DFT code, r²SCAN relaxation, 2 runs (8 atoms): 11 s (240 k-points, 6 steps) and 18 s (540 k-points, 5 steps) on 16 vCPUs (AMD EPYC).", "Our DFT code, r²SCAN single point with band energies (8 atoms, 240 k-points, bands at 217 k-points): 22 s on 16 vCPUs (AMD EPYC).", "Our DFT code, r²SCAN single point with density of states (8 atoms, 108 k-points, 864-point k-mesh for the density of states): 12 s on 16 vCPUs (AMD EPYC).", "Our DFT code, r²SCAN+SOC single point with density of states (8 atoms, 108 k-points, 864-point k-mesh for the density of states): 34 s on 16 vCPUs (AMD EPYC).", "Together these used 32 vCPU-minutes."]}}